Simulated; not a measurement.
{"formula": "SrCaTeSe", "space_group": "R3m", "property": "spin–orbit splittings at the band edges", "method": {"name": "r²SCAN with spin–orbit coupling", "program": "dft", "known_error": "In our tests on 11 semiconductors with no atom heavier than tellurium, r²SCAN's split-off energies were typically 5% under the measured ones (in Carrier and Wei, arXiv:cond-mat/0403409), while its gaps are usually too narrow, and its spin splittings have had only one test against measurement (Sakano et al., arXiv:1205.3005)."}, "notes": ["The bands, and so the gap, were made self-consistent with spin–orbit coupling, with no atom moved.", "Coordinates of k are in the reciprocal axes of the conventional cell.", "The remaining notes are on the crystal's structure and ground state.", "The gap in r²SCAN+rVV10 is typically 20 to 30% too narrow, by our tests.", "With spin–orbit coupling a gap in r²SCAN+rVV10 is usually too narrow, so it needn't be nearer the real one than the gap without."], "values": {"r²SCAN_gap_without_the_coupling_eV": 2.04, "r²SCAN_gap_with_the_coupling_eV": 1.8, "valence_top_at": "Γ", "conduction_bottom_at": "zone-boundary point k = (0, 0.5, 1)", "valence_split_off_energy_eV": 0.7, "valence_spin_splitting_meV": 0, "valence_spin_splitting_coefficient_α_eV_Å": "under 0.05", "conduction_spin_splitting_meV": 0, "conduction_spin_splitting_coefficient_α_eV_Å": "under 0.05"}, "structure": {"cell": {"a": 4.442, "c": 21.86}, "sites": [["Sr", "3a", 0, 0, 0], ["Ca", "3a", 0, 0, 0.4895], ["Te", "3a", 0, 0, 0.2401], ["Se", "3a", 0, 0, 0.7486]], "relaxed_in": "r²SCAN+rVV10", "starting_structure": "a calculated one from the Alexandria database"}, "ground_state": {"method": "r²SCAN+rVV10", "program": "dft", "energy_above_hull_meV_per_atom": 42, "magnetic_order": "none"}, "notes_on_the_results": {"notes": ["Without the coupling, the valence edge at Γ has three levels within 242 meV. With it, the second pair of levels there lies 184 meV lower than the first, and the third 818 meV lower. That fits one threefold level which the crystal field has split, with a split-off energy of 696 meV, though the levels' orbitals weren't examined.", "Without the coupling, the conduction edge isn't a threefold level that lies clear of the other bands, so it gets no split-off energy.", "Spins at the valence edge: the band's two branches lie within 1 meV of each other. Near Γ they have no splitting that is linear in k, or one with a coefficient under 0.05 eV Å.", "Spins at the conduction edge: the band's two branches lie within 1 meV of each other. Near the zone-boundary point k = (0, 0.5, 1) they have no splitting that is linear in k, or one with a coefficient under 0.05 eV Å. The fit gives about 0.005, which is too small to be resolved here."]}, "run_times": {"this_property": ["r²SCAN single point, 2 runs (4 atoms): 6 s (108 k-points) and 10 s (338 k-points) on 4 vCPUs (AMD EPYC).", "r²SCAN single point with band energies, 2 runs (4 atoms, 108 k-points): 8 s (bands at 8 k-points) and 13 s (bands at 69 k-points) on 4 vCPUs (AMD EPYC).", "r²SCAN+SOC single point with band energies (4 atoms, 108 k-points, with a search for the band edges over many further k-points): 10 s on 16 vCPUs (AMD EPYC).", "Together these used 5.1 vCPU-minutes."]}}